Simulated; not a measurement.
{"formula": "TiB2", "space_group": "P6/mmm", "property": "the elastic constants, and the bulk, shear and Young's moduli", "method": {"name": "small strains, starting from the crystal as relaxed in PBE+D3", "program": "our DFT code", "run_in": "PBE+D3", "as_run": ["Our DFT code strained the relaxed crystal, in PBE+D3."], "in_general": "The cell is strained slightly along each independent direction, its atoms are relaxed, and the elastic constants are read from the stresses, in the ground state's own method and magnetic order. The moduli are Hill's means for a dense polycrystal at 0 K. They say how a perfect crystal gives at first, and nothing of when it yields or breaks. Our DFT code, VASP or ABINIT gives the forces and stresses, and our own scripts fit the constants to them. Outside our DFT code they also relax the atoms, and they correct VASP's stress for its cutoff."}, "notes": ["Our DFT code strained the relaxed crystal, in PBE+D3."], "values": {"bulk_modulus_in_GPa": 269, "shear_modulus_in_GPa": 276, "Young's_modulus_in_GPa": 617}, "structure": {"cell": {"a": 3.004, "c": 3.181}, "sites": [["Ti", "1a", 0, 0, 0], ["B", "2d", "1/3", "2/3", 0.5]], "relaxed_in": "PBE+D3", "starting_structure": "a measured one from the Crystallography Open Database"}, "notes_on_the_results": {"notes": ["Elastic constants in GPa (atoms relaxed under strains of about 2%, x along a and y in the plane of a and b): C₁₁ = 688, C₁₂ = 68.8, C₁₃ = 113, C₃₃ = 477, C₄₄ = 285.", "A polycrystal, by Hill's mean: bulk modulus 269 GPa, shear modulus 276 GPa, Young's modulus 617 GPa, Poisson's ratio 0.12."]}, "run_times": {"this_calculation": ["Our DFT code, PBE+D3 relaxation in a fixed cell for the elastic constants, 2 runs (3 atoms, 13,248 k-points, 1 step): 3 s each on 4 vCPUs (AMD EPYC).", "Our DFT code, PBE+D3 relaxation in a fixed cell for the elastic constants, 2 runs (3 atoms, 13,248 k-points, 3 steps): 9 s each on 16 vCPUs (AMD EPYC).", "Together these used 5.2 vCPU-minutes."]}}